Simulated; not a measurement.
{"formula": "Ba3Pd4Ag2", "space_group": "C2/m", "property": "optical response and colour of a metal", "method": {"name": "r²SCAN", "program": "dft", "known_error": "In our tests on 21 metals, its reflectance near 633 nm missed the measured one by 4 percentage points in the median, but by 19 to 28 in copper, TiN and AuAl₂, and in an earlier test by 38 in VN."}, "notes": ["The spectrum is that of independent particles, without local fields or spin–orbit coupling. The free electrons' damping isn't calculated, but taken as 0.1 eV. The transitions between bands are smeared by 0.1 eV, and their lifetimes, which would smooth peaks and dips, are left out.", "A reflectance is a flat surface's at normal incidence, and the colour is that of its mirror reflection in daylight. They and ε are means over polarisations. The film is free-standing and has that mean ε, and the sunlight is AM1.5G. The sphere is far smaller than the wavelength, and a value for a range is a mean over photon energy.", "r²SCAN puts the filled d bands of Ag too high, so any transitions from them begin too low, in a true metal by some tenths of an eV.", "The lowest plasmon is taken as the first energy at which ε₁ rises through zero with an ε₂ under 2, or under 5 if that zero is sharp. The strongest peak of energy loss can lie far higher."], "structure": {"cell": {"a": 11.911, "b": 4.615, "c": 9.118, "beta": 103.77}, "sites": [["Ba", "2a", 0, 0, 0], ["Ba", "4i", 0.339, 0, 0.3272], ["Pd", "4i", 0.0591, 0, 0.3939], ["Pd", "4i", 0.2772, 0, 0.9484], ["Ag", "4i", 0.3827, 0, 0.7192]], "relaxed_in": "r²SCAN", "starting_structure": "a calculated one from the Alexandria database"}, "values": {"unscreened_plasma_energy_of_free_electrons_eV": 3.51, "least_unscreened_plasma_energy_over_polarisations_eV": 2.42, "polarisation_of_plasmon_and_onset": "in the direction in which the crystal conducts best", "lowest_plasmon_eV": 6.29, "interband_onset_eV": null, "reflectance_percent": {"450 nm": 42, "550 nm": 41, "633 nm": 42, "650 nm": 43}, "permittivity_at_633_nm": {"ε1": 3.1, "ε2": 12}, "interband_ε2": {"0.5 eV": 9.5, "0.75 eV": 10, "1 eV": 9.0, "1.25 eV": 9.6, "1.5 eV": 11, "2 eV": 12, "3 eV": 9.2, "5 eV": 3.9}, "colour_CIELAB": {"L*": 70, "a*": 0, "b*": 0, "C*": 0}, "sunlight_absorbed_by_an_opaque_piece_percent": 55, "daylight_through_a_10_nm_film_percent": 37, "width_of_hyperbolic_range_eV": 0.0, "absorption_of_a_small_sphere_in_water_um2_per_um3": {"400 to 700 nm": 19, "700 to 1350 nm": 8.1}, "mean_interband_ε2_from_800_to_2500_nm": 9.9}, "ground_state": {"method": "r²SCAN", "program": "dft", "energy_above_hull_meV_per_atom": 94, "magnetic_order": "none"}, "notes_on_the_results": {"notes": ["The free electrons' plasma energy is 3.51 eV (4.2 at 31° from c, 3.6 along b and 2.4 at 44° from a). The plasmon is given for light polarised in the direction in which the crystal conducts best. That polarisation's ε₁ first rises through zero at 1.34 eV, but with an ε₂ of 11 that is too damped to count as a plasmon. The lowest zero that is sharp, or has little loss, is the plasmon at 6.29 eV.", "Up to 8 eV, the mean ε₂ of the transitions between bands has local peaks of 12 at 1.8 eV and 2.4 at 7.3 eV. For light polarised in the direction in which the crystal conducts best, the ε₂ of the transitions between bands is already over 1 at 0.3 eV, the lowest energy that is looked at, so no onset is given. A clear window, in which it stays under 1 just above the plasmon, is looked for only where the plasmon lies under 5 eV.", "At 633 nm, depending on the polarisation, the reflectance runs from 41 to 44%, a contrast of 4 points by the unrounded values.", "The absorption of a small sphere of it in water has no strong, clear peak between 0.5 and 5 eV, but rises to 125 μm² per μm³ by 5 eV. The sphere's plasmon needs ε₁ near −3.5 and a small ε₂.", "From 2.53 eV to 4.21 eV, ε₁ is negative for one polarisation and positive for another, and that is the widest of several such stretches. But to count as hyperbolic it has to be larger in size than ε₂ in both, and no such range is 0.05 eV wide. Within that stretch it comes nearest at 3.76 eV, where ε is −1.9 + 7.2i at 29° from c and 2.5 + 9.0i at 42° from a."]}, "run_times": {"this_property": ["r²SCAN single point with independent-particle optics (9 atoms, 240 k-points, 173 bands, k·p interpolation between the k-points): 6.9 min on 4 vCPUs (Intel Xeon)."]}}